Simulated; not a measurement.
{"material": "amorphous SiO₂/largely crystalline HfO₂ with an oxide layer of 75% Pm and 25% Eu", "family": "dipole layers between amorphous silica and largely crystalline hafnia", "design": {"dopant": "Eu", "codopant": "Pm", "share": 75}, "added_cations_1e14_per_cm2": {"Eu": 1.81, "Pm": 5.44}, "method": "Learned potentials made this structure. NEP89 quenched the two films, and PET-MAD relaxed them, and then, with every mass set to 25 u, melted the middle of the stack at 5000 K, held it at 3200 K for 4.5 ps, cooled it to 1400 K in 9 ps and then to 100 K, and relaxed it. r²SCAN in VASP at 420 eV (PAW, Γ point, dipole correction) then relaxed it for up to 12 steps, towards 0.12 eV/Å. Atoms tagged 0 stayed where the potentials put them, and those tagged 2 moved as one body. A threshold shift is the vacuum step of a blank, which is the same stack with a layer of HfO₂, less this stack's. The learned potential is poor for open 4f shells, so it melted Y in place of Eu, and only the DFT relaxation tells the two apart. There Eu is trivalent, with its 4f electrons held in the core, so their levels are left out of the gap. The learned potential is poor for open 4f shells, so it melted La in place of Pm, and only the DFT relaxation tells the two apart. There Pm is trivalent, with its 4f electrons held in the core, so their levels are left out of the gap. Our DFT code has no PAW file of Eu, Gd or Yb with 4f in the core, so VASP calculated these cells. The undoped ones are our DFT code's.", "check_against_measurements": "This method missed its check: for six elements, differences between mean shifts were 0.32 V off, where 0.25 was allowed and predicting no change gives 0.44. That supports a large change's direction, and not its size. The other quantities are unchecked. No measured shift was compared for Eu. No measured shift was compared for Pm.", "limits": "There is no silicon channel, gate metal or fixed charge, and the layer was put at the interface by hand. The potentials have no explicit long-range electrostatics. PET-MAD's energies favour large dipoles more than r²SCAN's do, so it probably exaggerates differences between layers. The slab's free faces can set its gap. The melt's height is fixed by an assumed volume for each oxide, which the added thickness mostly repeats.", "note": "This is one small glass. Its step scatters from glass to glass by 0.6 to 1.2 V, depending on the layer, so only the mean of many is a prediction. A state's shares are of its weight inside VASP's PAW spheres, and another division would give other shares.", "caution": "Some of these results are doubtful; see the notes after them.", "zero_of_the_shifts": "The blank only adds HfO₂ to HfO₂, which should shift nothing, yet its vacuum step lies 0.26 ± 0.05 V from that of the stack with no layer, for an unknown cause. So the zero of these shifts is unsure by about that much, and those from the blank were mostly more negative than the measured ones.", "threshold_shift_of_all_cells_V": {"mean": -0.5, "standard_error": 0.063, "cells": 128, "mean_from_the_stack_with_no_layer": -0.236}, "r2SCAN": {"vacuum_step_hafnia_less_silica_eV": -1.199, "slab_gap_eV": 4.039, "highest_filled_state_shares": {"Si": 0.0, "O": 0.92, "Hf": 0.07, "Pm": 0.01, "Eu": 0.0}, "lowest_empty_state_shares": {"Si": 0.0, "O": 0.14, "Hf": 0.61, "Pm": 0.23, "Eu": 0.02}, "threshold_shift_V": -0.194, "largest_force_left_eV_per_angstrom": 0.072, "dopants": {"Eu": {"effective_coordination_number": 4.66, "oxygen_bond_angstrom": 2.284, "share_of_its_oxygens_on_Si": 0.7, "share_of_its_oxygens_on_Hf": 0.1}, "Pm": {"effective_coordination_number": 5.24, "oxygen_bond_angstrom": 2.368, "share_of_its_oxygens_on_Si": 0.5, "share_of_its_oxygens_on_Hf": 0.5}}, "Si_O_Si_bridges": 40, "oxygens_on_one_Si": 16, "O_O_bonds": 0}, "structure_from_the_learned_potentials": {"cell_angstrom": [10.5, 10.5, 29.0], "elements": "Si O O O O O O O O O Si Si O Si O O O O O Si O O Si Si Si O O Si O O O O O Si Si Si Si O O O Si O Si O O Si O Si O O O O O O O Si Si O O Si O Si Si O O Si O O O O O Si Hf Hf O Hf Hf O O O Hf O Hf O O O O O O O O O O O Hf Hf O O O O O O O O O O O Hf O O O Hf O Hf Hf O Hf O O Hf O Hf Hf O O Hf O O Hf O O Hf Hf O Hf O O O Hf O Hf O O Hf O Pm Pm O O Pm O O O O O O Eu Pm Pm Eu O O O Pm", "tags": "01001000000011111010000110011010001111010101011010101011001001100001111011121212221222222221112211222112122112121211121212221112211121211112122111111111111111111111", "positions_angstrom": [[1.001, 0.464, 6.186], [0.633, 9.264, 10.093], [0.733, 9.462, 5.559], [10.414, 1.648, 5.844], [1.735, 8.156, 12.342], [9.079, 9.995, 8.523], [3.467, 5.588, 7.398], [7.79, 6.24, 5.198], [2.524, 7.428, 5.573], [0.857, 7.606, 7.511], [3.625, 1.691, 6.649], [9.263, 5.832, 5.78], [6.178, 3.416, 16.515], [5.927, 5.011, 16.459], [9.128, 2.71, 12.742], [6.93, 1.24, 12.522], [8.034, 6.719, 11.137], [1.061, 4.887, 7.747], [1.421, 0.338, 12.064], [0.24, 6.236, 8.14], [2.949, 3.075, 7.136], [9.174, 3.035, 7.877], [0.988, 7.881, 5.908], [10.385, 3.746, 12.593], [3.614, 2.894, 10.365], [4.939, 6.402, 5.25], [7.831, 2.153, 5.82], [1.169, 1.546, 10.985], [10.393, 6.339, 9.72], [4.55, 7.909, 7.33], [4.958, 2.303, 9.674], [6.599, 3.22, 7.877], [0.977, 0.293, 7.792], [2.572, 4.368, 8.01], [7.655, 2.587, 11.932], [0.052, 10.387, 9.062], [9.11, 5.7, 10.468], [9.682, 5.048, 11.845], [10.41, 6.859, 5.188], [7.424, 9.099, 10.419], [3.802, 6.824, 6.365], [7.831, 2.528, 10.278], [9.294, 2.764, 6.254], [8.197, 4.852, 9.474], [5.089, 1.95, 5.982], [6.724, 7.708, 10.874], [3.014, 4.199, 9.569], [7.906, 3.385, 8.854], [5.594, 5.58, 14.975], [3.947, 0.714, 7.883], [8.472, 0.466, 15.254], [9.305, 6.053, 7.405], [10.425, 1.201, 10.02], [6.349, 5.993, 7.36], [2.494, 1.73, 10.102], [1.257, 8.69, 17.045], [7.565, 9.588, 8.854], [6.233, 4.165, 5.423], [9.878, 9.172, 12.542], [6.339, 5.727, 5.753], [6.504, 0.295, 8.628], [4.988, 0.715, 9.175], [0.792, 9.299, 11.749], [2.498, 0.951, 5.738], [7.126, 8.416, 7.834], [6.422, 2.822, 6.29], [9.533, 4.225, 5.528], [0.941, 2.989, 11.647], [5.765, 7.17, 9.686], [3.871, 2.992, 11.957], [4.671, 10.385, 10.516], [5.906, 7.376, 8.065], [1.542, 0.579, 19.58], [6.961, 8.802, 18.321], [7.282, 8.441, 16.26], [8.709, 7.032, 23.383], [5.067, 6.484, 19.546], [1.706, 8.286, 21.799], [10.397, 1.833, 19.155], [1.709, 0.312, 21.994], [3.458, 9.698, 22.283], [5.208, 8.286, 21.801], [3.38, 3.722, 18.28], [10.462, 5.882, 23.807], [3.458, 3.075, 23.754], [8.709, 5.56, 21.997], [10.458, 8.322, 23.756], [5.207, 3.036, 21.798], [6.954, 3.074, 23.753], [6.958, 8.324, 23.758], [3.46, 0.635, 23.807], [3.116, 3.515, 16.298], [5.086, 2.711, 18.832], [5.657, 0.085, 17.866], [3.459, 4.447, 22.283], [10.458, 9.697, 22.285], [6.854, 3.911, 12.405], [8.621, 6.947, 14.317], [10.459, 3.074, 23.752], [6.958, 0.635, 23.812], [1.709, 3.037, 21.798], [8.789, 7.572, 18.34], [6.919, 10.043, 20.157], [3.459, 5.884, 23.81], [0.013, 8.271, 16.048], [8.708, 8.286, 21.801], [5.21, 0.311, 21.993], [10.369, 3.867, 17.514], [8.545, 2.514, 17.295], [5.207, 5.561, 21.994], [2.549, 1.866, 18.364], [6.958, 9.697, 22.287], [3.5, 4.877, 20.027], [1.71, 7.032, 23.381], [5.323, 0.887, 19.686], [5.226, 7.808, 17.926], [7.131, 3.536, 18.526], [8.708, 0.31, 21.998], [8.987, 4.503, 18.868], [5.209, 1.782, 23.381], [3.46, 7.405, 20.027], [8.708, 1.782, 23.383], [5.208, 7.032, 23.383], [6.957, 5.885, 23.807], [4.83, 5.256, 17.696], [8.795, 6.99, 16.39], [10.06, 5.372, 16.342], [10.459, 0.635, 23.808], [1.71, 1.784, 23.381], [0.479, 2.249, 16.286], [7.251, 2.014, 19.763], [1.817, 6.34, 19.731], [6.957, 4.448, 22.282], [8.513, 10.342, 18.152], [10.46, 4.448, 22.282], [10.45, 9.989, 20.243], [0.912, 10.231, 17.654], [3.473, 0.054, 20.112], [8.553, 6.259, 19.865], [1.711, 5.562, 21.991], [8.823, 0.766, 19.89], [3.454, 8.325, 23.753], [8.708, 3.036, 21.799], [9.582, 0.875, 16.802], [5.535, 9.88, 14.3], [2.55, 1.208, 16.104], [7.923, 9.377, 13.626], [7.309, 5.609, 17.035], [6.183, 7.674, 12.391], [3.356, 4.183, 14.098], [4.187, 1.759, 14.514], [10.46, 6.163, 20.407], [1.477, 7.601, 18.189], [6.813, 4.891, 20.05], [1.485, 4.64, 18.471], [0.805, 4.404, 13.74], [7.146, 5.814, 13.236], [0.826, 6.91, 13.993], [4.57, 7.965, 15.598], [4.774, 0.773, 12.524], [6.828, 7.415, 19.873], [2.563, 9.076, 16.129], [2.955, 6.414, 14.612], [6.232, 1.156, 15.77]]}, "structure_after_r2SCAN": {"cell_angstrom": [10.5, 10.5, 29.0], "elements": "Si O O O O O O O O O Si Si O Si O O O O O Si O O Si Si Si O O Si O O O O O Si Si Si Si O O O Si O Si O O Si O Si O O O O O O O Si Si O O Si O Si Si O O Si O O O O O Si Hf Hf O Hf Hf O O O Hf O Hf O O O O O O O O O O O Hf Hf O O O O O O O O O O O Hf O O O Hf O Hf Hf O Hf O O Hf O Hf Hf O O Hf O O Hf O O Hf Hf O Hf O O O Hf O Hf O O Hf O Pm Pm O O Pm O O O O O O Eu Pm Pm Eu O O O Pm", "tags": "01001000000011111010000110011010001111010101011010101011001001100001111011121212221222222221112211222112122112121211121212221112211121211112122111111111111111111111", "positions_angstrom": [[1.001, 0.464, 6.186], [0.613, 9.364, 10.132], [0.733, 9.462, 5.559], [10.414, 1.648, 5.844], [1.68, 8.372, 12.392], [9.079, 9.995, 8.523], [3.467, 5.588, 7.398], [7.79, 6.24, 5.198], [2.524, 7.428, 5.573], [0.857, 7.606, 7.511], [3.625, 1.691, 6.649], [9.263, 5.832, 5.78], [5.956, 3.545, 16.061], [5.654, 5.139, 16.049], [9.077, 2.741, 12.67], [6.823, 1.236, 12.417], [7.92, 6.769, 11.038], [1.061, 4.887, 7.747], [1.209, 0.518, 12.121], [0.24, 6.236, 8.14], [2.949, 3.075, 7.136], [9.174, 3.035, 7.877], [0.988, 7.881, 5.908], [10.287, 3.823, 12.495], [3.619, 2.945, 10.398], [4.939, 6.402, 5.25], [7.831, 2.153, 5.82], [1.088, 1.66, 10.957], [10.35, 6.361, 9.711], [4.55, 7.909, 7.33], [4.948, 2.189, 9.823], [6.599, 3.22, 7.877], [0.977, 0.293, 7.792], [2.572, 4.368, 8.01], [7.602, 2.558, 11.859], [0.039, 10.428, 9.055], [9.023, 5.763, 10.428], [9.548, 5.146, 11.837], [10.41, 6.859, 5.188], [7.374, 9.134, 10.415], [3.802, 6.824, 6.365], [7.855, 2.483, 10.223], [9.294, 2.764, 6.254], [8.157, 4.858, 9.449], [5.089, 1.95, 5.982], [6.618, 7.767, 10.836], [3.032, 4.197, 9.544], [7.906, 3.385, 8.854], [5.172, 5.693, 14.608], [3.947, 0.714, 7.883], [8.159, 0.616, 14.884], [9.305, 6.053, 7.405], [10.418, 1.299, 9.918], [6.349, 5.993, 7.36], [2.53, 1.724, 10.246], [1.052, 8.882, 16.61], [7.565, 9.588, 8.854], [6.233, 4.165, 5.423], [9.725, 9.24, 12.487], [6.339, 5.727, 5.753], [6.504, 0.295, 8.628], [4.977, 0.64, 9.163], [0.663, 9.445, 11.793], [2.498, 0.951, 5.738], [7.126, 8.416, 7.834], [6.422, 2.822, 6.29], [9.533, 4.225, 5.528], [0.824, 3.162, 11.453], [5.683, 7.184, 9.663], [3.818, 3.238, 11.953], [4.621, 10.174, 10.383], [5.906, 7.376, 8.065], [1.236, 0.724, 19.13], [6.688, 8.925, 17.816], [7.143, 8.579, 15.794], [8.398, 7.182, 22.855], [4.792, 6.622, 19.091], [1.394, 8.436, 21.271], [10.106, 1.99, 18.712], [1.397, 0.462, 21.465], [3.146, 9.848, 21.754], [4.896, 8.436, 21.273], [3.102, 3.845, 17.887], [10.15, 6.032, 23.278], [3.146, 3.225, 23.226], [8.397, 5.71, 21.469], [10.147, 8.472, 23.227], [4.895, 3.186, 21.269], [6.642, 3.224, 23.225], [6.646, 8.474, 23.23], [3.148, 0.785, 23.279], [2.838, 3.655, 15.954], [4.791, 2.782, 18.335], [5.396, 0.186, 17.386], [3.147, 4.597, 21.754], [10.147, 9.847, 21.757], [6.79, 3.893, 12.232], [8.539, 7.098, 13.987], [10.147, 3.224, 23.224], [6.646, 0.785, 23.284], [1.397, 3.187, 21.269], [8.534, 7.744, 17.923], [6.623, 10.164, 19.655], [3.147, 6.034, 23.282], [-0.146, 8.399, 15.593], [8.396, 8.436, 21.273], [4.898, 0.461, 21.465], [10.105, 3.999, 17.094], [8.27, 2.642, 16.905], [4.896, 5.711, 21.466], [2.248, 2.023, 17.974], [6.646, 9.847, 21.759], [3.211, 5.028, 19.586], [1.398, 7.182, 22.853], [5.032, 0.984, 19.192], [4.985, 7.886, 17.381], [6.836, 3.645, 18.082], [8.396, 0.46, 21.47], [8.666, 4.683, 18.365], [4.897, 1.932, 22.853], [3.18, 7.543, 19.511], [8.396, 1.932, 22.854], [4.896, 7.182, 22.855], [6.645, 6.035, 23.279], [4.649, 5.312, 17.352], [8.64, 7.131, 16.02], [9.863, 5.509, 15.918], [10.147, 0.785, 23.28], [1.398, 1.934, 22.852], [0.203, 2.406, 15.861], [6.926, 2.129, 19.306], [1.522, 6.492, 19.26], [6.645, 4.598, 21.754], [8.231, 10.477, 17.674], [10.148, 4.598, 21.754], [10.131, 10.144, 19.743], [0.633, 10.409, 17.2], [3.169, 0.161, 19.618], [8.257, 6.406, 19.394], [1.399, 5.712, 21.463], [8.519, 0.907, 19.388], [3.143, 8.475, 23.224], [8.396, 3.186, 21.271], [9.31, 1.037, 16.357], [5.309, 9.934, 14.035], [2.247, 1.371, 15.769], [7.699, 9.39, 13.492], [7.08, 5.792, 16.42], [6.053, 7.73, 12.333], [3.116, 4.406, 13.901], [3.949, 1.784, 14.363], [10.158, 6.301, 19.908], [1.202, 7.781, 17.754], [6.521, 5.029, 19.578], [1.199, 4.782, 18.048], [0.741, 4.491, 13.601], [7.0, 5.801, 13.14], [0.557, 6.978, 13.735], [4.235, 8.105, 15.151], [4.585, 0.779, 12.336], [6.54, 7.558, 19.371], [2.394, 9.339, 15.779], [2.636, 6.576, 14.444], [5.953, 1.266, 15.418]]}, "notes_on_the_results": {"known_limit": "Where our DFT code holds a lanthanide's 4f shell in the core, it uses pslibrary's PAW files with an added f projector. That projector was set by agreement with VASP, so a repeat in VASP isn't wholly independent. "}, "run_times": ["melt and quench of 2 cells with the learned potential PET-MAD, 64 runs (164 atoms): 1,916 to 7,999 s each on 4 vCPUs (AMD EPYC, Intel Xeon).", "r²SCAN relaxation in VASP, 128 runs (164 atoms): 861 to 7,116 s each on 16 vCPUs (AMD EPYC, Intel Xeon).", "HSE06 single point in VASP, 4 runs (164 atoms): 1,146 to 2,007 s each on 16 vCPUs (AMD EPYC)."]}